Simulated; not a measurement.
{"formula": "EuAl2", "space_group": "Fd-3m", "property": "relaxed structure and formation energy", "method": {"name": "r²SCAN", "program": "dft", "known_error": "On alloys and other crystals with few anions or none in our tests, it missed measured formation enthalpies by 0.05 eV per atom and volumes by 1.5% on average. Its competing phases and elements may have used one too. Put on one zero, their energies agreed within 0.13 meV per atom in nine of ten, but about one magnetic run in fifty ended in another state."}, "notes": ["A learned potential took the relaxation's first steps, and DFT finished it. No distortion of lower symmetry was looked for, except any that an order of spins or orbitals brings, so the crystal may be unstable against one.", "The hull is built from a list of measured and predicted phases of these elements, in the same method. Most of those were relaxed by a learned potential and then loosely by DFT, which in a few left the potential's cell as it was.", "The states at the Fermi level are averaged over about 0.1 eV.", "The formation energy is relative to distorted bcc Eu (antiferromagnetic in r²SCAN) and fcc Al.", "r²SCAN puts Eu's filled 4f levels too high, which narrows the gap of a compound of divalent Eu or closes it, and its volume can be 5% too small.", "r²SCAN can choose the wrong magnetic order in a metal."], "structure": {"origin_choice": 2, "cell": {"a": 8.042}, "sites": [["Eu", "8a", 0.125, 0.125, 0.125], ["Al", "16d", 0.5, 0.5, 0.5]], "relaxed_in": "r²SCAN", "before_relaxation": {"source": "a calculated one from the Materials Project", "space_group": "Fd-3m", "origin_choice": 2, "cell": {"a": 8.054}, "sites": [["Eu", "8a", 0.125, 0.125, 0.125], ["Al", "16d", 0.5, 0.5, 0.5]]}}, "values": {"formation_energy_eV_per_atom": -0.442, "energy_above_hull_meV_per_atom": 0, "cohesive_energy_eV_per_atom": 3.56, "band_gap_eV": 0.0, "states_at_fermi_level_per_eV_per_atom": 0.75, "unenhanced_sommerfeld_coefficient_mJ_per_K2_per_mol_of_atoms": 1.77, "density_g_per_cm3": 5.26, "volume_Å3_per_atom": 21.67, "magnetic_order": "antiferromagnetic", "kind_of_order_is_decided_in_this_method": true, "net_moment_μB_per_formula_unit": 0.0, "dimensions_of_bonding": 3, "is_polar": false, "nearest_neighbours_Å": {"Al–Al": 2.84, "Eu–Al": 3.33}, "neighbours": {"Eu": "12 Al at 3.33 Å and 4 Eu at 3.48 Å", "Al": "6 Al at 2.84 Å and 6 Eu at 3.33 Å [icosahedron]"}, "lowest_mixture_of_other_formulas": [{"formula": "Eu7Al13", "space_group": "P-3m1", "share_of_atoms": 0.889, "formation_energy_eV_per_atom": -0.422, "structure_is_by_analogy": true}, {"formula": "EuAl4", "space_group": "I4/mmm", "share_of_atoms": 0.111, "formation_energy_eV_per_atom": -0.314, "structure_is_from": "the Materials Project"}], "energy_above_that_mixture_meV_per_atom": -32}, "measured": ["The measured hyperfine field of its Eu atoms is 27.8 T, at liquid-helium temperature, by Mössbauer spectroscopy (Wickman et al., Journal of Applied Physics, 1966).", "Measured: density 5.098 g/cm³ (X-ray density)."], "notes_on_the_results": {"notes": ["Learned potentials relaxed some other structures of this formula and put them higher, and DFT didn't calculate them, so one may still be lower. The nearest are in space groups Imma and P6_3/mmc, and are estimated to lie about 35 and 50 meV per atom higher.", "The relaxed crystal is itself among the listed phases, one from the Materials Project, and the Materials Project or the COD lists a sample in its space group."]}, "run_times": {"relaxation_and_ground_state": ["r²SCAN single point, 7 runs (6 atoms, spin-polarised): from 7 s (4×4×4 k-mesh) to 13 s (864 k-points) on 4 vCPUs (AMD EPYC), summing to 60 s.", "r²SCAN single point, 4 runs (12 atoms, spin-polarised): from 7 s (256 k-points, light settings) to 15 s (432 k-points) on 16 vCPUs (AMD EPYC), summing to 36 s.", "r²SCAN relaxation (6 atoms, 7×7×7 k-mesh, spin-polarised, 4 steps): 10 s on 4 vCPUs (AMD EPYC).", "r²SCAN single point with band energies (12 atoms, 432 k-points, bands at 148 k-points, spin-polarised): 25 s on 16 vCPUs (AMD EPYC).", "Together these used 21 vCPU-minutes."]}}